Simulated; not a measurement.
{"series": "surface segregation, as the cover changes (dopant: Si; crystal: Ge; face: (001)-2×1; in a cell of four dimers)", "what_changes": "the cover", "about": "These values are gathered from the members' own records, and the series may have further members that aren't given here. A pair of members is compared in the methods that have both. The methods disagree on it if two put it in opposite orders, each by more than any stated margin, and it's otherwise too close to tell if one is within that margin. Signs are counted likewise. A percentage is null where the mean size is within the margin. Agreement between methods doesn't show that they're right.", "quantities": [{"quantity": "the segregation energy from a deep layer to the lowest site in the outermost layer of the atoms that it replaces, with any cover left in place, in eV", "methods_and_checks": ["Plane-wave PAW DFT on slabs in the DFT code, with no zero-point terms. The structures were relaxed with r²SCAN+rVV10, and any other method is a single point on those. This sort of step missed our check against measurements. Against 6 measured segregation enthalpies on Si(001) and Ge(001), r²SCAN+rVV10 was off by 0.29 eV on average (53% of their mean size), and too low in 4. On the same structures the error was 0.30 eV (53%) in HSE06-D3(BJ), 0.26 eV (47%) in rev-vdW-DF2, 0.28 eV (51%) in RPBE. Of 9 differences over 0.3 eV between those cases, r²SCAN+rVV10 had the right sign in 8, and was off by 0.39 eV (72%) on average. The references are all one laboratory's, from growth that may not have reached equilibrium, and no compound was checked. RPBE has no dispersion term, so can put a state that dispersion binds, as it does a large adsorbed molecule, far too high. The methods' agreement is therefore also counted without it. "], "members": [{"member": "Cl", "r²SCAN+rVV10": -0.36, "HSE06-D3(BJ)": -0.34, "rev-vdW-DF2": -0.33, "RPBE": -0.31}, {"member": "H", "r²SCAN+rVV10": -0.13, "HSE06-D3(BJ)": -0.12, "rev-vdW-DF2": -0.13, "RPBE": -0.13}, {"member": "none", "r²SCAN+rVV10": 0.23, "HSE06-D3(BJ)": 0.22, "rev-vdW-DF2": 0.25, "RPBE": 0.26}], "agreement": {"margin": 0.03, "all methods but RPBE": {"on_each_member's_sign": {"agree": 3, "disagree": 0}, "on_each_pair's_order": {"agree": 3, "disagree": 0}}, "all methods": {"on_each_member's_sign": {"agree": 3, "disagree": 0}, "on_each_pair's_order": {"agree": 3, "disagree": 0}}, "HSE06-D3(BJ) against r²SCAN+rVV10": {"on_each_member's_sign": {"agree": 3, "disagree": 0}, "on_each_pair's_order": {"agree": 3, "disagree": 0}, "mean_difference": 0.00667, "mean_absolute_difference_as_percent_of_the_mean_size": 5.6, "mean_absolute_difference_in_changes_between_members_as_percent_of_their_mean_size": 5.1}, "rev-vdW-DF2 against r²SCAN+rVV10": {"on_each_member's_sign": {"agree": 3, "disagree": 0}, "on_each_pair's_order": {"agree": 3, "disagree": 0}, "mean_difference": 0.0167, "mean_absolute_difference_as_percent_of_the_mean_size": 6.9, "mean_absolute_difference_in_changes_between_members_as_percent_of_their_mean_size": 5.1}, "RPBE against r²SCAN+rVV10": {"on_each_member's_sign": {"agree": 3, "disagree": 0}, "on_each_pair's_order": {"agree": 3, "disagree": 0}, "mean_difference": 0.0267, "mean_absolute_difference_as_percent_of_the_mean_size": 11.1, "mean_absolute_difference_in_changes_between_members_as_percent_of_their_mean_size": 8.5}}}, {"quantity": "the segregation energy from a deep layer to the lowest site in the second outermost layer of the atoms that it replaces, with any cover left in place, in eV", "methods_and_checks": ["Plane-wave PAW DFT on slabs in the DFT code, with no zero-point terms. The structures were relaxed with r²SCAN+rVV10, and any other method is a single point on those. This sort of step missed our check against measurements. Against 6 measured segregation enthalpies on Si(001) and Ge(001), r²SCAN+rVV10 was off by 0.29 eV on average (53% of their mean size), and too low in 4. On the same structures the error was 0.30 eV (53%) in HSE06-D3(BJ), 0.26 eV (47%) in rev-vdW-DF2, 0.28 eV (51%) in RPBE. Of 9 differences over 0.3 eV between those cases, r²SCAN+rVV10 had the right sign in 8, and was off by 0.39 eV (72%) on average. The references are all one laboratory's, from growth that may not have reached equilibrium, and no compound was checked. RPBE has no dispersion term, so can put a state that dispersion binds, as it does a large adsorbed molecule, far too high. The methods' agreement is therefore also counted without it. "], "members": [{"member": "Cl", "r²SCAN+rVV10": 0.03, "HSE06-D3(BJ)": 0.02, "rev-vdW-DF2": 0.03, "RPBE": 0.02}, {"member": "H", "r²SCAN+rVV10": 0.0, "HSE06-D3(BJ)": 0.0, "rev-vdW-DF2": 0.0, "RPBE": -0.01}, {"member": "none", "r²SCAN+rVV10": 0.05, "HSE06-D3(BJ)": 0.06, "rev-vdW-DF2": 0.07, "RPBE": 0.06}], "agreement": {"margin": 0.03, "all methods but RPBE": {"on_each_member's_sign": {"agree": 1, "disagree": 0, "too_close_to_tell": 2}, "on_each_pair's_order": {"agree": 1, "disagree": 0, "too_close_to_tell": 2}}, "all methods": {"on_each_member's_sign": {"agree": 1, "disagree": 0, "too_close_to_tell": 2}, "on_each_pair's_order": {"agree": 1, "disagree": 0, "too_close_to_tell": 2}}, "HSE06-D3(BJ) against r²SCAN+rVV10": {"on_each_member's_sign": {"agree": 1, "disagree": 0, "too_close_to_tell": 2}, "on_each_pair's_order": {"agree": 1, "disagree": 0, "too_close_to_tell": 2}, "mean_difference": 0.0, "mean_absolute_difference_as_percent_of_the_mean_size": null, "mean_absolute_difference_in_changes_between_members_as_percent_of_their_mean_size": 40.0}, "rev-vdW-DF2 against r²SCAN+rVV10": {"on_each_member's_sign": {"agree": 1, "disagree": 0, "too_close_to_tell": 2}, "on_each_pair's_order": {"agree": 1, "disagree": 0, "too_close_to_tell": 2}, "mean_difference": 0.00667, "mean_absolute_difference_as_percent_of_the_mean_size": null, "mean_absolute_difference_in_changes_between_members_as_percent_of_their_mean_size": 40.0}, "RPBE against r²SCAN+rVV10": {"on_each_member's_sign": {"agree": 1, "disagree": 0, "too_close_to_tell": 2}, "on_each_pair's_order": {"agree": 1, "disagree": 0, "too_close_to_tell": 2}, "mean_difference": -0.00333, "mean_absolute_difference_as_percent_of_the_mean_size": null, "mean_absolute_difference_in_changes_between_members_as_percent_of_their_mean_size": 40.0}}}]}